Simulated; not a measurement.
{"formula": "Dy2SnS5", "space_group": "Pbam", "property": "band gap", "method": {"name": "HSE06, without phonons or spin–orbit coupling, but for the values that name the coupling", "program": "our DFT code", "known_error": "In our tests on six semiconductors with 4f electrons in the core, HSE06's gap was narrower than the measured one, mostly an edge of absorption, by 0.35 eV on average and by up to 0.6."}, "notes": ["HSE06's band edges were sought on its k-mesh, at points where the ground state's bands lie at or near their edges, and where its own levels pointed to a narrower gap. So a place that symmetry doesn't fix is usually taken from those bands, and is only rough.", "Real 4f levels can lie within the gap, and absorb light below it.", "Coordinates of k are in the reciprocal axes of the conventional cell.", "The remaining notes are on the crystal's structure and ground state.", "Dy is calculated as trivalent, with its 4f electrons held in the core, so their moment and levels are left out. Its PAW file is pslibrary's, regenerated with an added f projector that was set by agreement with VASP.", "The ground state's values with spin–orbit coupling are our DFT code's without it, plus the changes that VASP finds in r²SCAN, since our DFT code can't add it with our PAW files that hold 4f electrons in the core."], "caution": "Some of these results are doubtful; see the notes after them.", "values": {"band_gap_eV": 0.97, "gap_type": "indirect", "valence_top_at": "near k = (0, 0, 0.12)", "conduction_bottom_at": "Γ", "least_direct_gap_eV": 1.03, "least_direct_gap_at": "Γ", "band_gap_with_spin_orbit_eV": 0.97, "least_direct_gap_with_spin_orbit_eV": 1.03}, "structure": {"cell": {"a": 7.737, "b": 11.321, "c": 3.794}, "sites": [["Dy", "4g", 0.0257, 0.3267, 0], ["Sn", "2b", 0, 0, 0.5], ["S", "2d", 0, 0.5, 0.5], ["S", "4g", 0.1681, 0.0978, 0], ["S", "4h", 0.1778, 0.806, 0.5]], "relaxed_in": "r²SCAN", "starting_structure": "a calculated one from the Materials Project"}, "ground_state": {"method": "r²SCAN", "program": "our DFT code", "energy_above_hull_meV_per_atom": 17, "band_gap_eV": 0.51, "band_gap_with_spin_orbit_eV": 0.51, "magnetic_order_without_4f_moments": "none"}, "notes_on_the_results": {"notes": ["At their nearest, the two edges' k-points lie 0.19 Å⁻¹ apart.", "Spin–orbit coupling doesn't change the gap in VASP's r²SCAN on this structure, and so is taken not to change HSE06's. That is only an estimate. The least direct gap with it is estimated in the same way. The coupling can't be added in our DFT code, since our PAW files with 4f electrons in the core are only scalar-relativistic."]}, "run_times": {"this_property": ["Our DFT code, HSE06 single point with band energies (16 atoms, 48 k-points, bands at 1 k-point): 2.1 min on 16 vCPUs (AMD EPYC)."]}}